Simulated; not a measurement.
{"formula": "Ba3Fe2HfO8", "space_group": "P-3m1", "property": "orbital make-up of the electronic states", "method": {"name": "r²SCAN+U (U = 2.5 eV on Fe), with Löwdin's projections of the states", "program": "our DFT code", "known_error": "In our tests on eleven compounds of Cr to Ni, VASP's U, which acts on other orbitals than our DFT code's, gave the d states 1 to 9 points more of the valence edge, in one made the lowest empty state another band's, and moved the d states' centre up by up to 0.4 eV and the anion's p down by up to 0.6 in the five where those were compared, while another choice of orbitals often changes a share by 10 to 60% of itself."}, "notes": ["Our DFT code projects the states on free atoms' orbitals, made orthogonal by Löwdin's method, and our own script averages over energy, so counts and shares are approximate.", "A shell's centre is the mean energy of the middle 80% of its filled states, over all its element's atoms, and its marks are the means around their 10% and 90% points. Its count includes its share of the bonds, so a formally empty shell has one too.", "What a shell has below the lowest energy that is counted, as in the 2s bands of N, O and F, is left out, so its count can be short.", "Energies are from the valence-band top, and states are counted down to −12 eV, or −17 for Ba 5p. A shell may have gaps between its marks, so its centre is a mean and needn't be a level. Weight in a distant band can pull a mark far out, and the centre too.", "The U lowers the filled states of the shell that it acts on and raises the empty ones, so these figures depend on its size.", "The shares of the highest filled and the lowest empty state are means over any states that are degenerate with them. Those within 0.3 eV can differ, since a flatter band nearby can outweigh that state.", "The rest of the states lies in shells that aren't named, such as most elements' outer s, or in no orbital, as between the atoms. Most metals' empty p shells aren't projected on, so their neighbours' counts and shares take in part of that weight.", "The empty d shell of Ba is projected on for the shares, and not for the counts.", "The d shell of Ba is wide enough to take in part of the neighbours' states, so its weight in the filled states can be too high.", "These states are calculated without spin–orbit coupling, which would split Ba 5p and Hf 5d.", "The remaining notes are on the crystal's structure and ground state.", "In our tests on oxides, the gap in r²SCAN with a U missed measured ones by 0.5 eV on average, and was about as often too wide as too narrow.", "r²SCAN+U can choose the wrong magnetic order, or give one to a crystal that really has none."], "structure": {"cell": {"a": 5.867, "c": 7.476}, "sites": [["Ba", "1a", 0, 0, 0], ["Ba", "2d", "1/3", "2/3", 0.3405], ["Fe", "2d", "1/3", "2/3", 0.7778], ["Hf", "1b", 0, 0, 0.5], ["O", "2d", "1/3", "2/3", 0.0169], ["O", "6i", 0.1636, 0.8364, 0.6676]], "relaxed_in": "r²SCAN+U (U = 2.5 eV on Fe)", "starting_structure": "a calculated one from the Alexandria database"}, "values": {"filled_shells": {"Ba 5p": {"electrons_per_atom": 5.9, "centre_eV": -11.04, "lower_mark_eV": -11.6, "upper_mark_eV": -10.0}, "Fe 3d": {"electrons_per_atom": 5.8, "centre_eV": -4.77, "lower_mark_eV": -6.0, "upper_mark_eV": -0.9}, "Hf 5d": {"electrons_per_atom": 1.8, "centre_eV": -3.33, "lower_mark_eV": -6.3, "upper_mark_eV": -1.9}, "O 2p": {"electrons_per_atom": 5.2, "centre_eV": -2.03, "lower_mark_eV": -4.4, "upper_mark_eV": -0.4}}, "shares_within_0.3_eV_of_the_valence_band_top_percent": {"O 2p": 77, "Fe 3d": 15, "Ba 5d": 3, "Hf 5d": 1, "the rest": 4}, "shares_within_0.3_eV_of_the_conduction_band_bottom_percent": {"Fe 3d": 81, "O 2p": 9, "Hf 5d": 5, "Ba 5d": 3, "the rest": 2}, "shares_of_the_highest_filled_state_percent": {"O 2p": 75, "Fe 3d": 16, "Ba 5d": 2, "Hf 5d": 1, "the rest": 7}, "shares_of_the_lowest_empty_state_percent": {"Fe 3d": 77, "Hf 5d": 8, "O 2p": 8, "Ba 5d": 6, "the rest": 1}}, "ground_state": {"method": "r²SCAN+U", "program": "our DFT code", "energy_above_hull_meV_per_atom": 65, "magnetic_order": "antiferromagnetic"}, "notes_on_the_results": {"notes": ["The highest energy at which Ba 5p holds most of the states is −10.52 eV, and the next band begins 0.15 eV above that."]}, "run_times": {"this_property": ["Our DFT code, r²SCAN+U single point with density of states, 2 runs (14 atoms, 100 k-points, 968-point k-mesh for the density of states, spin-polarised): 53 to 61 s each on 16 vCPUs (AMD EPYC).", "Of these, the runs added for the analysis of the shells (methods run: r²SCAN+U) used 16 vCPU-minutes.", "Of these, the runs added for the analysis of the band edges (methods run: r²SCAN+U) used 14 vCPU-minutes.", "A calculation may also rest on runs that weren't added for it."]}}